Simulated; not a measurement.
{"formula": "LaGaAl2", "space_group": "Ama2", "property": "electric field gradients and quadrupole couplings", "method": {"name": "r²SCAN", "program": "dft", "known_error": "In our tests on 74 crystals, 83 quadrupole couplings of various elements lay typically 10% from the measured ones, and within 25% four times in five, though small ones can be far off."}, "notes": ["The gradients are for atoms at rest. Vzz is the tensor's principal value of largest size. A coupling is the size of eQVzz/h, for the isotope's tabulated quadrupole moment Q (Stone, IAEA, INDC(NDS)-0833, 2021). A site's number counts its element's sites in the structure's order."], "caution": "Some of these results are doubtful; see the notes after them.", "values": {"sites": {"La": {"Vzz_1e21_V_per_m2": 1.21, "asymmetry": 1.0, "isotope": "139La", "quadrupole_coupling_size_MHz": 6.03, "highest_NQR_line_MHz": 1.15}, "Ga": {"Vzz_1e21_V_per_m2": -1.79, "asymmetry": 0.64, "isotope": "69Ga", "quadrupole_coupling_size_MHz": 7.4, "highest_NQR_line_MHz": 3.94}, "Al1": {"Vzz_1e21_V_per_m2": -0.37, "asymmetry": 0.05, "Vzz_axis": "towards a neighbouring Al", "isotope": "27Al", "quadrupole_coupling_size_MHz": 1.31, "highest_NQR_line_MHz": 0.394}, "Al2": {"Vzz_1e21_V_per_m2": 0.32, "asymmetry": 0.73, "Vzz_axis": "at 85° to its shortest bond (to Al)", "isotope": "27Al", "quadrupole_coupling_size_MHz": 1.15, "highest_NQR_line_MHz": 0.317}}}, "structure": {"cell": {"a": 4.545, "b": 11.585, "c": 6.727}, "sites": [["La", "4b", 0.25, 0.1653, 0], ["Ga", "4b", 0.25, 0.4284, 0.2063], ["Al", "4b", 0.25, 0.1335, 0.5029], ["Al", "4b", 0.25, 0.4305, 0.7981]], "relaxed_in": "r²SCAN", "starting_structure": "a calculated one from the Open Quantum Materials Database"}, "ground_state": {"method": "r²SCAN", "program": "dft", "energy_above_hull_meV_per_atom": 33, "magnetic_order": "none"}, "notes_on_the_results": {"notes": ["At Al1, a coarser mesh of k-points changes the gradient by 6%.", "At Al2, a coarser mesh of k-points changes the gradient by 5%.", "By Löwdin's projections, Al1's p orbital along the axis of Vzz holds 0.71 electrons, and the two across it 0.67 each on average; Al2's p orbital along the axis of Vzz holds 0.69 electrons, and the two across it 0.72 each on average. These counts move charge from anions to cations, so they compare only between sites with like neighbours, and to about 0.03 electron. In our tests an imbalance of under 0.2 electron followed the gradient poorly.", "At La and Ga, a coarser mesh of k-points may change the gradient by up to a quarter, or by 0.04 × 10²¹ V/m² where it is small.", "Where the asymmetry is near 1, Vzz's sign and axis say little."]}, "run_times": {"this_property": ["r²SCAN single point with electric field gradients, 2 runs (8 atoms): 15 s (2,304 k-points) and 20 s (1,008 k-points) on 16 vCPUs.", "r²SCAN single point (8 atoms, 480 k-points): 41 s on 4 vCPUs (Intel Xeon).", "Together these used 12 vCPU-minutes."]}}